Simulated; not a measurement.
{"formula": "InGaS3", "space_group": "P6_1", "property": "orbital make-up of the electronic states", "method": {"name": "r²SCAN, with Löwdin's projections of the states", "program": "our DFT code", "known_error": "In our tests on 61 crystals, our DFT code and VASP agreed within 0.05 eV on a centre and 1 point on a share nine times in ten, but another choice of orbitals often changes a share by 10 to 60% of itself, and typically moves a centre by 0.1 eV, or by 0.3 for an early metal's d and 0.7 for a metal's p."}, "notes": ["Our DFT code projects the states on free atoms' orbitals, made orthogonal by Löwdin's method, and our own script averages over energy, so counts and shares are approximate.", "A shell's centre is the mean energy of the middle 80% of its filled states, over all its element's atoms, and its marks are the means around their 10% and 90% points. Its count includes its share of the bonds, so a formally empty shell has one too.", "Energies are from the valence-band top, and states are counted down to −17 eV. A shell may have gaps between its marks, so its centre is a mean and needn't be a level. Weight in a distant band can pull a mark far out, and the centre too.", "The shares of the highest filled and the lowest empty state are means over any states that are degenerate with them. Those within 0.3 eV can differ, since a flatter band nearby can outweigh that state.", "The rest of the states lies in shells that aren't named, such as most elements' outer s, or in no orbital, as between the atoms.", "These states are calculated without spin–orbit coupling, which would split In 5p.", "The remaining notes are on the crystal's structure and ground state.", "The gap in r²SCAN is typically 20 to 30% too narrow, by our tests."], "structure": {"cell": {"a": 6.777, "c": 18.056}, "sites": [["In", "6a", 0.003, 0.3323, 0], ["Ga", "6a", 0.0152, 0.3319, 0.6387], ["S", "6a", 0.0021, 0.7074, 0.011], ["S", "6a", 0.0295, 0.6596, 0.3523], ["S", "6a", 0.0399, 0.366, 0.1489]], "relaxed_in": "r²SCAN", "starting_structure": "a calculated one from the Materials Cloud three-dimensional crystals database, as copied in the data set Massive Atomic Diversity"}, "values": {"filled_shells": {"In 5s": {"electrons_per_atom": 0.9, "centre_eV": -5.48, "lower_mark_eV": -12.0, "upper_mark_eV": -3.1}, "In 5p": {"electrons_per_atom": 1.5, "centre_eV": null, "lower_mark_eV": null, "upper_mark_eV": -1.2}, "Ga 4s": {"electrons_per_atom": 0.9, "centre_eV": -7.13, "lower_mark_eV": -13.0, "upper_mark_eV": -3.9}, "Ga 4p": {"electrons_per_atom": 1.7, "centre_eV": null, "lower_mark_eV": null, "upper_mark_eV": -1.4}, "S 3p": {"electrons_per_atom": 4.6, "centre_eV": -1.95, "lower_mark_eV": -4.9, "upper_mark_eV": -0.3}}, "shares_within_0.3_eV_of_the_valence_band_top_percent": {"S 3p": 96, "In 5p": 1, "Ga 4p": 1, "the rest": 2}, "shares_within_0.3_eV_of_the_conduction_band_bottom_percent": {"In 5s": 38, "S 3p": 30, "Ga 4s": 9, "Ga 4p": 6, "In 5p": 2, "the rest": 15}, "shares_of_the_highest_filled_state_percent": {"S 3p": 97, "the rest": 2}, "shares_of_the_lowest_empty_state_percent": {"In 5s": 38, "S 3p": 26, "Ga 4s": 15, "Ga 4p": 1, "the rest": 20}}, "ground_state": {"method": "r²SCAN", "program": "our DFT code", "energy_above_hull_meV_per_atom": 0, "magnetic_order": "none"}, "notes_on_the_results": {"notes": ["Part of In 5p lies far down, among the s bands, which pull its lower mark down to −12.5 eV, and can pull its centre too, which comes out at −5.23 eV, so neither is given as a value.", "Part of Ga 4p lies far down, among the s bands, which pull its lower mark down to −12.4 eV, and can pull its centre too, which comes out at −5.65 eV, so neither is given as a value."]}, "run_times": {"this_property": ["Our DFT code, r²SCAN single point with density of states (30 atoms, 75 k-points, 300-point k-mesh for the density of states): 90 s on 16 vCPUs (AMD EPYC)."]}}